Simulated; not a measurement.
{"formula": "ThAu2", "space_group": "P6/mmm", "property": "phonon-limited electrical resistivity", "method": {"name": "Harmonic phonons and their coupling to the electrons by linear response in PBEsol, with spin–orbit coupling, and then the Boltzmann equation, whose result our own script scales to the converged plasma energy", "program": "dft", "known_error": "In our tests on 16 heavy metals it gave 0.6 to 1.3 times the measured resistivities, and typically 0.85 times."}, "notes": ["The mesh of phonons stands for a supercell 17 Å wide. The electrons' smearing of 0.4 eV, with which the phonons were calculated, can hide a weak charge-density wave. For the sums over the Fermi surface, the phonons and their coupling were interpolated onto a much denser mesh.", "The resistivity that is given without an axis is the inverse of the conductivity's mean over directions, the mean free path is a mean too, and the plasma energy a root mean square.", "In our tests on 19 superconductors, which were without spin–orbit coupling, λ in PBEsol missed the value inferred from experiment by a factor of 1.4 on average.", "It's in PBEsol since we don't run r²SCAN's linear response with spin–orbit coupling."], "caution": "Some of these results are doubtful; see the notes after them.", "values": {"resistivity_300K_microohm_cm": 22, "resistivity_by_axis_300K_microohm_cm": {"a": 24, "c": 18}, "resistivity_rise_300K_percent_per_K": 0.34, "resistivity_77K_microohm_cm": 4.8, "resistivity_of_8nm_wire_along_best_of_three_axes_300K_microohm_cm": 28, "current_weighted_mean_free_path_300K_nm": 7.6, "drude_lifetime_300K_fs": 11, "electronic_thermal_conductivity_by_wiedemann_franz_300K_W_per_m_K": 34, "plasma_energy_eV": 4.5, "plasma_energy_by_axis_eV": {"a": 4.2, "c": 5.0}, "root_mean_square_fermi_speed_1e6_m_per_s": 0.57, "states_of_both_spins_at_fermi_level_per_eV_per_atom": 0.51, "electron_phonon_coupling_lambda": 0.37, "transport_electron_phonon_coupling": 0.37, "phonon_energy_below_which_half_of_the_transport_coupling_lies_meV": 9.3, "phonon_energy_below_which_half_of_the_resistivity_at_77K_lies_meV": 8.9}, "structure": {"cell": {"a": 4.78, "c": 3.449}, "sites": [["Th", "1a", 0, 0, 0], ["Au", "2d", "1/3", "2/3", 0.5]], "relaxed_in": "r²SCAN", "starting_structure": "a measured one from the Crystallography Open Database"}, "ground_state": {"method": "r²SCAN", "program": "dft", "energy_above_hull_meV_per_atom": 0, "magnetic_order": "none"}, "notes_on_the_results": {"notes": ["The values aren't for the structure given, but for the one to which it relaxes again in PBEsol without spin–orbit coupling, where its volume is 3.7% smaller and its cell's proportions change by 2%.", "In μΩ cm, the resistivity is 1207 times the transport coupling, λ_tr, over the square of the plasma energy in eV, times 0.99 for how fully 300 K excites the phonons, and times 1.00 for the rest: the current favours the states that scatter least, and the bands change within kT of the Fermi level. The rise with temperature and the value at 77 K are by Ziman's formula, which at 77 K lay 10 to 80% above the full Boltzmann equation in our tests.", "The wire is a square one along c, the best of three directions at right angles, whose walls scatter every electron diffusely. Wires in other directions may differ: in our two tests on cubic metals, they gave up to 7% more in NiAl, and about twice as much in ReO₃.", "The mean free path isn't scaled to the converged plasma energy, and its convergence with the mesh for the Fermi surface wasn't checked. With an eighth of the points on the mesh for the Fermi surface, the resistivity comes out within 1%, and the wire's differs by under 1%. The full mesh's density of states is within 3% of the converged one. There were 2 runs, in which the phonons' mesh, the k-points and the Fermi surface's mesh stood for supercells of the following widths. At 13, 27 and 81 Å, the softest phonons depended much on their interpolation, and λ was 0.37. The run at 17, 34 and 101 Å gave this result. At q = (0.5, 0, 0.5) in the reciprocal axes of the cell that is given, where a distortion would double the primitive cell, the phonons are merely interpolated, so an instability there could be missed."]}, "run_times": {"this_property": ["PBEsol single point (3 atoms, 175 k-points): 7 s on 4 vCPUs (Intel Xeon).", "PBEsol relaxation, 2 runs (3 atoms): 12 s (704 k-points, 5 steps) and 22 s (3,920 k-points, 4 steps) on 4 vCPUs (Intel Xeon).", "PBEsol+SOC DFPT electron–phonon coupling with its ground state, Boltzmann resistivity and Eliashberg equations, 2 runs (3 atoms): 8.2 min (288 k-points, 36-point q-mesh, 7,776-point fine k- and q-mesh) and 14 min (640 k-points, 80-point q-mesh, 17,280-point fine k- and q-mesh) on 60 vCPUs (Intel Xeon).", "Together these used 22 vCPU-hours."]}}